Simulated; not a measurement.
{"formula": "SnGe2Si", "space_group": "I-42d", "property": "phonon spectrum", "method": {"name": "harmonic phonons by finite displacements in r²SCAN", "program": "The DFT code for the forces and phonopy 4.13 for the interpolation, with our own scripts for the force constants and sums", "known_error": "In our tests of r²SCAN on insulators without moments, the highest optical frequency at Γ, without any longitudinal shift, was typically 1.3% from the measured one (91 crystals) and the entropy at 298 K 1.2% (62), with nine in ten within about 6 and 4%, but one soft polar mode was 30% too low."}, "notes": ["The force constants are from frozen waves at 4 distinct wavevectors, on a superlattice that is at least 11 Å across.", "The LO–TO splitting is from Born charges and ε∞ found by perturbation theory with r²SCAN.", "The sums over the modes are given whether or not the crystal survives to each temperature, and leave out anharmonicity and thermal expansion.", "An instability between the calculated wavevectors could be missed, as could a weak one to a uniform strain.", "The Debye temperature is that of a Debye spectrum with the same mean frequency, and can lie far from the usual one, which rests on the sound waves.", "The dispersion's lines are in the reciprocal axes of the conventional cell, and run from Γ up to the wave that doubles the primitive cell. A point with * is interpolated, which is least sure for the lowest branches, and can make a real mode imaginary. At ζ = 0 the longitudinal modes have their shift for that direction.", "Wavevectors q are in the reciprocal axes of the conventional cell.", "The values leave out spin–orbit coupling."], "structure": {"cell": {"a": 5.837, "c": 11.575}, "sites": [["Sn", "4a", 0, 0, 0], ["Ge", "8d", 0.2837, 0.25, 0.125], ["Si", "4b", 0, 0, 0.5]], "relaxed_in": "r²SCAN", "starting_structure": "a calculated one from the Alexandria database"}, "values": {"has_imaginary_modes": false, "highest_frequency_cm-1": 392, "optical_frequencies_at_gamma_cm-1": [72, 72, 100, 108, 122, 122, 194, 194, 202, 202, 221, 227, 228, 228, 234, 351, 351, 376, 386, 386, 391], "frequencies_at_zone_boundary_cm-1": {"q = (1/2, 1/2, 0)": [57, 57, 60, 60, 76, 76, 112, 112, 164, 164, 207, 207, 219, 219, 226, 226, 233, 233, 365, 365, 373, 373, 391, 391], "q = (0, 0, 1)": [60, 60, 69, 69, 74, 74, 98, 98, 144, 144, 217, 217, 222, 222, 225, 225, 233, 233, 369, 369, 373, 373, 387, 387], "q = (1/2, 0, 1/2)": [65, 72, 77, 85, 86, 97, 117, 121, 137, 152, 179, 188, 211, 214, 225, 229, 233, 236, 353, 360, 368, 373, 379, 387]}, "dispersion_cm-1": {"(ζ, 0, 0)": {"ζ = 0": [0, 0, 0, 72, 72, 100, 108, 122, 122, 194, 194, 202, 202, 221, 227, 228, 228, 234, 351, 352, 376, 386, 386, 391], "ζ = 1/4*": [40, 44, 62, 78, 80, 94, 102, 123, 125, 181, 185, 205, 210, 216, 218, 229, 231, 235, 352, 354, 368, 382, 386, 388], "ζ = 1/2*": [63, 70, 76, 81, 96, 103, 107, 120, 136, 165, 169, 194, 200, 222, 223, 230, 233, 235, 356, 359, 363, 377, 383, 384], "ζ = 3/4*": [65, 70, 73, 76, 80, 87, 104, 106, 148, 149, 187, 204, 209, 225, 229, 230, 234, 236, 364, 367, 370, 372, 384, 385], "ζ = 1": [60, 60, 69, 69, 74, 74, 98, 98, 144, 144, 217, 217, 222, 222, 225, 225, 233, 233, 369, 369, 373, 373, 387, 387]}, "(ζ, ζ, 0)": {"ζ = 0": [0, 0, 0, 72, 72, 100, 108, 122, 122, 194, 194, 202, 202, 221, 227, 228, 228, 234, 351, 352, 376, 386, 386, 391], "ζ = 1/8*": [23, 30, 49, 71, 80, 95, 103, 123, 124, 187, 191, 205, 207, 218, 221, 228, 230, 235, 352, 353, 372, 383, 386, 390], "ζ = 1/4*": [45, 58, 68, 77, 84, 92, 97, 119, 125, 184, 196, 201, 210, 216, 217, 229, 232, 234, 355, 356, 369, 379, 387, 388], "ζ = 3/8*": [59, 60, 69, 71, 74, 80, 99, 122, 139, 184, 194, 206, 217, 218, 222, 230, 231, 234, 360, 361, 373, 375, 389, 389], "ζ = 1/2": [57, 57, 60, 60, 76, 76, 112, 112, 164, 164, 207, 207, 219, 219, 226, 226, 233, 233, 365, 365, 373, 373, 391, 391]}, "(0, 0, ζ)": {"ζ = 0": [0, 0, 0, 72, 72, 100, 109, 122, 122, 194, 194, 202, 202, 221, 227, 228, 228, 235, 351, 351, 376, 386, 386, 392], "ζ = 1/4*": [19, 19, 34, 72, 72, 95, 106, 118, 118, 198, 198, 205, 205, 211, 228, 228, 233, 235, 353, 353, 377, 385, 385, 392], "ζ = 1/2*": [38, 38, 64, 72, 72, 86, 103, 109, 109, 193, 206, 208, 210, 210, 227, 227, 234, 237, 358, 358, 380, 382, 382, 391], "ζ = 3/4*": [53, 53, 70, 70, 75, 77, 101, 101, 117, 170, 215, 215, 215, 219, 226, 226, 232, 236, 364, 364, 378, 378, 384, 390], "ζ = 1": [60, 60, 69, 69, 74, 74, 98, 98, 144, 144, 217, 217, 222, 222, 225, 225, 233, 233, 369, 369, 373, 373, 387, 387]}}, "density_of_states": {"bin_width_cm-1": 20, "percent_of_modes": [0, 1, 4, 13, 8, 7, 3, 2, 4, 8, 8, 18, 0, 0, 0, 0, 0, 4, 12, 9]}, "mean_frequency_cm-1": 206, "mean_frequency_by_element_cm-1": {"Sn": 134, "Ge": 182, "Si": 324}, "debye_temperature_of_the_mean_frequency_K": 395, "widest_gap_cm-1": 114, "branch_groups": [{"branches": 18, "range_cm-1": [0, 237], "kinetic_energy_percent": {"Ge": 60, "Sn": 33}}, {"branches": 6, "range_cm-1": [351, 392], "kinetic_energy_percent": {"Si": 80, "Ge": 19}}], "zero_point_energy_meV_per_atom": 38.3, "vibrational_free_energy_meV_per_atom": {"50 K": 38, "100 K": 34, "200 K": 17, "298 K": -10, "600 K": -136, "1000 K": -360}, "vibrational_entropy_J_per_K_mol_atoms": {"50 K": 3.6, "100 K": 10.4, "200 K": 22.3, "298 K": 30.9, "600 K": 47.4, "1000 K": 59.9}, "isochoric_heat_capacity_J_per_K_mol_atoms": {"50 K": 6.6, "100 K": 13.5, "200 K": 20.3, "298 K": 22.6, "600 K": 24.3, "1000 K": 24.7}, "isochoric_specific_heat_at_298_K_J_per_g_K": 0.309, "mean_on_site_force_constant_N_per_m": {"Sn": 163, "Ge": 175, "Si": 191}, "rms_displacement_along_one_axis_at_298_K_Å": {"Sn": 0.092, "Ge": 0.089, "Si": 0.087}, "rms_displacement_along_one_axis_at_0_K_Å": {"Sn": 0.038, "Ge": 0.041, "Si": 0.049}, "rms_displacement_by_axis_at_298_K_Å": {"Sn": {"c": 0.093, "perpendicular to c": 0.091}, "Ge": {"c": 0.088, "perpendicular to c": 0.089}, "Si": {"c": 0.085, "perpendicular to c": 0.088}}}, "ground_state": {"method": "r²SCAN", "program": "dft", "energy_above_hull_meV_per_atom": 38, "magnetic_order": "none"}, "notes_on_the_results": {"notes": ["The optical frequencies at Γ are without the shift of the longitudinal modes, which takes none above the highest.", "The zone's boundary is listed only where a wave doubles the cell. The softest mode there has 56% of its kinetic energy on Sn and 41% on Ge. Sn moves furthest.", "The remaining notes are on the crystal's structure and ground state.", "At its size, the gap in r²SCAN is typically 20 to 40% too narrow, by our tests, and can be under half the real one."]}, "run_times": {"this_property": ["r²SCAN single point, 9 runs: from 24 s (8 atoms, 256 k-points) to 3.5 min (16 atoms, 128 k-points) on 4 vCPUs, summing to 10 min.", "r²SCAN single point, 22 runs: from 9 s (8 atoms, 256 k-points) to 98 s (16 atoms, 128 k-points) on 16 vCPUs, summing to 7.7 min.", "r²SCAN DFPT permittivity and Born charges with their ground state (8 atoms, 200 k-points, 2,025-point k-mesh for the density and further k-points of its own for the field's response): 62 s on 16 vCPUs (AMD EPYC).", "phonopy, phonon spectrum and thermal properties from given force constants (8 atoms): 2 s on 4 vCPUs (AMD EPYC).", "phonopy, phonon density of states from given force constants (8 atoms): 2 s on 4 vCPUs (AMD EPYC).", "phonopy, phonon dispersion from given force constants (8 atoms): 1 s on 4 vCPUs (AMD EPYC).", "Together these used 3.0 vCPU-hours."]}}